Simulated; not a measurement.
{"series": "Loss of F from BFₙCl₃₋ₙ as a radical, in the gas", "what_changes": "the number of F ligands, n", "about": "These values are gathered from the members' own records, and the series may have further members that aren't given here. A pair of members is compared in the methods that have both. The methods disagree on it if two put it in opposite orders, each by more than any stated margin, and it's otherwise too close to tell if one is within that margin. Signs are counted likewise. A percentage is null where the mean size is within the margin. Agreement between methods doesn't show that they're right.", "quantities": [{"quantity": "the reaction's enthalpy at 298 K, in kJ/mol", "methods_and_checks": ["Single points, in Gaussian bases, on PBE0-D3(BJ) structures, with shared vibrational and spin–orbit terms. CCSD(T) is in a triple-zeta basis, with MP2's correction to quadruple zeta. A member may never have been made. The check that follows covers only the members that are marked as within it. On 36 measured main-group bond enthalpies (nearly all to H, halogens or alkyls, and none of them to Ga or In), ωB97M-V is off by a mean of 10 kJ/mol (3.1%), and passes the marks that were set beforehand."], "members": [{"member": "BFCl2", "ωB97M-V": 695.8, "PBE0-D3(BJ)": 670.8, "r²SCAN-D4": 671.6, "ωB97M(2)": 689.0, "CCSD(T)": 686.4}, {"member": "BF2Cl", "ωB97M-V": 706.6, "PBE0-D3(BJ)": 683.4, "r²SCAN-D4": 684.6, "ωB97M(2)": 700.1, "CCSD(T)": 700.9}, {"member": "BF3", "ωB97M-V": 712.7, "PBE0-D3(BJ)": 691.0, "r²SCAN-D4": 692.6, "ωB97M(2)": 705.4, "CCSD(T)": 710.5}], "agreement": {"margin": 4.0, "all methods": {"on_each_member's_sign": {"agree": 3, "disagree": 0}, "on_each_pair's_order": {"agree": 3, "disagree": 0}}, "PBE0-D3(BJ) against ωB97M-V": {"on_each_member's_sign": {"agree": 3, "disagree": 0}, "on_each_pair's_order": {"agree": 3, "disagree": 0}, "mean_difference": -23.3, "mean_absolute_difference_as_percent_of_the_mean_size": 3.3, "mean_absolute_difference_in_changes_between_members_as_percent_of_their_mean_size": 19.5}, "r²SCAN-D4 against ωB97M-V": {"on_each_member's_sign": {"agree": 3, "disagree": 0}, "on_each_pair's_order": {"agree": 3, "disagree": 0}, "mean_difference": -22.1, "mean_absolute_difference_as_percent_of_the_mean_size": 3.1, "mean_absolute_difference_in_changes_between_members_as_percent_of_their_mean_size": 24.3}, "ωB97M(2) against ωB97M-V": {"on_each_member's_sign": {"agree": 3, "disagree": 0}, "on_each_pair's_order": {"agree": 3, "disagree": 0}, "mean_difference": -6.87, "mean_absolute_difference_as_percent_of_the_mean_size": 1.0, "mean_absolute_difference_in_changes_between_members_as_percent_of_their_mean_size": 4.7}, "CCSD(T) against ωB97M-V": {"on_each_member's_sign": {"agree": 3, "disagree": 0}, "on_each_pair's_order": {"agree": 3, "disagree": 0}, "mean_difference": -5.77, "mean_absolute_difference_as_percent_of_the_mean_size": 0.8, "mean_absolute_difference_in_changes_between_members_as_percent_of_their_mean_size": 42.6}}}, {"quantity": "the length of the bond that breaks, in Å", "methods_and_checks": ["Relaxed in PBE0-D3(BJ), in the DFT code. On 33 measured gas-phase bond lengths, PBE0-D3(BJ) is off by a mean of 0.009 Å (0.5%), and passes the marks that were set beforehand."], "members": [{"member": "BFCl2", "PBE0-D3(BJ)": 1.31}, {"member": "BF2Cl", "PBE0-D3(BJ)": 1.311}, {"member": "BF3", "PBE0-D3(BJ)": 1.311}]}]}